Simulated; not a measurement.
{"film": "amorphous In–Ga–Zn oxide (In:Ga:Zn = 1:3:2)", "defect": "an oxygen vacancy", "method": "Plane-wave PAW DFT in VASP 6.6.1, with the potentials In_d, Ga_d_GW, Zn, O and H, at 450 eV, in a periodic amorphous cell of about 72 metal atoms, made self-consistent at the one k-point (¼, ¼, ¼). Each run begins with a rough one in PBEsol, which in a charged cell gives a BRMIX warning, as it starts from neutral atoms. Every run is a single point at a structure that r²SCAN relaxed in our DFT code, in a cell that a learned potential had quenched. A defect's structure is a minimum from a search about one site. It needn't be the lowest there, nor its charge the stable one. The cell has one defect for about 100 O, and a uniform background cancels any charge. Its O are matched to the perfect film's by the least movement, which also names any vacant site, and a distance from the defect is from the nearest of that site and its H. r²SCAN and LAK are meta-GGAs, and HSE06 is a screened hybrid. A quadrupole coupling, as NMR sees it, is C_Q = eQV_zz/h, where V_zz is the largest principal value in size of the electric field gradient at the nucleus, with the atoms at rest and no spin. η is that tensor's asymmetry, from 0 to 1, and near 1 the sign of C_Q means little. Q is 2.85783 for ²H, −25.58 for ¹⁷O, 772 for ¹¹⁵In, 107 for ⁷¹Ga and 122 for ⁶⁷Zn, in mb (Pyykkö, Mol. Phys. 116, 1328, 2018), the last good to 8%. The cores are frozen, so their polarisation is left out. The atoms described are any H, any hydroxyl's O, the nearest metal to any H on metal and, where electrons are trapped, the nearby metal or pair of metals whose spheres gain most s electrons in r²SCAN. Beside an H, those must also match the metals that hold the electrons in our DFT code. If that leaves no O or no metal, the most changed one is added, which is that within 4 Å whose 1s level the defect moves most, up or down. In, Ga and Zn count as bonded to O within 2.65, 2.35 and 2.5 Å, and to H within 2.45, 2.2 and 2.25, and H to O within 1.3.", "film's_making": "The film is modelled by 8 cubic, periodic and stoichiometric cells of 168 atoms, with no surface and no hydrogen of their own. A learned potential cooled each from a melt, at 10 K/ps from 1,900 to 700 K, at no pressure. r²SCAN relaxed the cells to zero pressure, though a cube keeps a shear stress of about 1 GPa, and aged them: it put a vacancy (neutral, and +2) or a proton at each O, or a hydride beside each metal atom, relaxed, undid that and relaxed again, and kept any form that was over 0.04 eV lower with no O–O or metal–metal bond. A wider search can still find lower ones. A sputtered or ALD film isn't made so, and its structure may differ.", "known_errors": "Against PySCF's r²SCAN with all electrons in 11 small molecules, the gradients at In, Ga and Zn were on average 10 to 12% too small with the usual potentials, and 2 to 4% with semicore ones, which free the next s and p shells. With either they were about 4% too small at O, and 3% too large at H. In four cells of amorphous InGaZnO₄, semicore potentials raised In's by 10%, Ga's by 9% and Zn's by 4%. No value here is corrected for that. In five defects' cells with the usual potentials, a cutoff of 600 eV or four k-points moved an element's in r²SCAN by under 1% on average. No larger cell was tried, and no second code has repeated a film.", "lab_check": "Against seven measured couplings of Zn, Ga and O in crystalline oxides and hydroxides, r²SCAN's median miss was 20%, which misses our bar of 15%, LAK's 20% and HSE06's 18%. r²SCAN's were 20 to 26% too small at three Ga, 43% at the one Zn, and up to 17% too large at three O. With semicore potentials, which we tried afterwards, its median miss was 18%. We found none at In or H, or in a film.", "series": "Quadrupole couplings: oxygen vacancies in amorphous In–Ga–Zn oxide (In:Ga:Zn = 1:3:2)", "cell": {"name": "cell 7, site 155", "atoms_with_no_defect": "In12 Ga36 Zn24 O96", "side_Å": 12.93, "film's_density_g/cm³": 5.48}, "charge": "0", "metals_about_the_vacant_site_in_the_perfect_film": "InGa2Zn", "atoms_within_4_Å_of_the_defect_or_described_below,_by_their_numbers_in_this_cell,_xyz_in_Å": "the vacant site: 0.00 0.00 0.00; In 11: -1.56 -0.19 -0.04; Ga 34: 0.63 -1.65 1.01; Zn 49: 0.08 2.02 0.39; Ga 31: 1.50 0.07 -1.67; O 141: 1.75 -1.34 -0.54; O 127: 1.55 1.76 -0.89; O 139: -0.43 -1.32 2.54; O 162: -2.63 0.64 1.60; O 91: -2.70 0.71 -1.52; O 79: 0.28 -3.33 0.33; O 147: 0.76 0.18 -3.31; O 154: -2.75 -2.01 0.18; O 102: -1.47 3.11 0.11; O 153: 1.10 2.77 1.89; Zn 51: -1.48 0.37 3.22; O 92: 2.16 -1.92 2.10; Zn 48: 1.50 -0.37 3.35; O 99: 2.85 0.53 2.31; O 126: -0.47 2.74 -2.62; Zn 66: -2.26 2.66 -1.68; Ga 12: 1.50 -3.40 -1.11; O 163: 0.49 -2.91 -2.60; Zn 71: 3.57 1.57 -0.59; O 94: 3.38 0.22 -2.08", "nuclei": [{"nucleus": "¹⁷O of atom 94", "is": "the most changed O within 4 Å", "neighbours_(and_how_many_O_each_metal_has)": "Ga at 1.93 Å (4 O), Zn at 2.02 Å (4 O), Zn at 2.02 Å (4 O), In at 2.11 Å (4 O)", "from_the_defect_Å": 3.98, "in_the_perfect_film": "Zn at 1.98 Å (4 O), Zn at 2.02 Å (5 O), Ga at 2.03 Å (5 O), In at 2.07 Å (4 O)", "moved_from_there_Å": 0.06, "in_the_perfect_film_in_r²SCAN": {"C_Q_MHz": -1.83, "η": 1.0}, "C_Q_MHz": {"r²SCAN": -1.75, "LAK": -1.57, "HSE06": -1.88}, "η": {"r²SCAN": 0.56, "LAK": 0.69, "HSE06": 0.45}}, {"nucleus": "¹¹⁵In of atom 11", "is": "a metal with a share of the trapped electrons", "neighbours": "O at 2.07, 2.13 and 2.18 Å; nearest metal Zn at 2.80 Å", "from_the_defect_Å": 1.58, "in_the_perfect_film": "O at 2.02, 2.04, 2.05 and 2.08 Å; nearest metal Zn at 2.87 Å", "moved_from_there_Å": 0.51, "s_electrons_gained_in_r²SCAN": 0.15, "in_the_perfect_film_in_r²SCAN": {"C_Q_MHz": 106, "η": 0.62}, "C_Q_MHz": {"r²SCAN": -267, "LAK": -282, "HSE06": -294}, "η": {"r²SCAN": 0.54, "LAK": 0.5, "HSE06": 0.54}}], "other_atoms_within_4_Å": {"columns": "the atom (and its neighbours), its distance from the defect in Å, C_Q in MHz in the perfect film in r²SCAN, the same here in r²SCAN, LAK and HSE06, and η here in r²SCAN", "rows": ["Ga 34 (4 O, was 5 O) 2.03 5.5 -15.0 -14.9 -16.1 0.72", "Zn 49 (3 O, was 4 O) 2.06 22.7 28.8 28.8 28.9 0.58", "Ga 31 (4 O, was 5 O) 2.25 16.3 22.5 22.8 23.4 0.81", "O 141 (Ga3, was Ga3Zn) 2.28 -2.42 3.84 3.64 3.93 0.78", "O 127 (Ga2Zn2) 2.51 -2.02 1.75 1.62 1.82 0.85", "O 139 (GaZn3, was GaZn2) 2.89 3.57 3.89 3.72 4.00 0.94", "O 162 (InZn3) 3.14 -2.38 -1.63 -1.48 -1.68 0.31", "O 91 (InGaZn) 3.18 5.37 4.60 4.22 4.83 0.49", "O 79 (Ga2Zn) 3.36 3.91 3.66 3.45 3.81 0.36", "O 147 (InGa2) 3.40 5.00 4.81 4.49 5.02 0.33", "O 154 (InZn3, was InZn2) 3.41 -3.47 -2.52 -2.39 -2.64 0.41", "O 102 (Zn4) 3.44 -1.82 -2.16 -2.07 -2.12 0.15", "O 153 (Ga2Zn) 3.53 5.78 5.76 5.44 5.92 0.54", "Zn 51 (5 O) 3.56 -15.8 -17.8 -18.2 -18.4 0.70", "O 92 (Ga2Zn2) 3.58 2.43 2.99 2.90 3.08 0.27", "Zn 48 (5 O, was 4 O) 3.69 23.6 -14.3 -14.5 -14.7 0.84", "O 99 (InGaZn) 3.71 3.55 4.06 3.76 4.27 0.50", "O 126 (Ga2Zn) 3.82 6.06 6.07 5.71 6.24 0.52", "Zn 66 (4 O) 3.88 -21.3 -18.8 -18.9 -19.3 0.44", "Ga 12 (5 O) 3.88 -18.2 -19.6 -19.9 -20.3 0.72", "O 163 (InGa2) 3.93 5.26 5.37 4.99 5.61 0.11", "Zn 71 (4 O) 3.95 43.2 40.6 41.3 40.8 0.21"]}, "run_times": ["r²SCAN ground state, with core levels and field gradients, in VASP, 2 runs (167 to 168 atoms): 686 to 778 s each on 16 vCPUs (Intel Xeon).", "LAK ground state, with core levels and field gradients, in VASP (167 atoms): 912 s on 16 vCPUs (AMD EPYC).", "HSE06 ground state, with core levels and field gradients, in VASP (167 atoms): 2,941 s on 16 vCPUs (Intel Xeon)."]}